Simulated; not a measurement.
{"formula": "Li2W2O7", "space_group": "P-1", "property": "Seebeck coefficient against doping and temperature", "of": {"carriers": "holes"}, "method": {"name": "Boltzmann equation at a constant relaxation time, on r²SCAN's bands with spin–orbit coupling", "program": "The DFT code and BoltzTraP2 26.3.1", "known_error": "In our only tests with gaps over 1 eV in r²SCAN, on three oxides and TiCoSb, whose gaps reach 2.2 eV, it fell short of all 14 measured coefficients, typically by a third."}, "notes": ["BoltzTraP2 interpolated the bands from 82 k-points that symmetry leaves distinct, and misses further points near the edges by about 3 meV.", "Each mass is that of one parabolic band with as many holes and the same conductivity or Seebeck coefficient.", "The values without an axis are for grains of all orientations side by side. In so low a symmetry the axes are the conductivity's principal ones, which are found anew at each doping and temperature.", "While one sign of carrier conducts, the coefficient depends on how the relaxation time changes with energy, and not on its length. The second set of values has scattering in proportion to the density of states, which in doped crystals missed measurements by more, nearly always falling short, and sometimes had the wrong sign.", "Doping only moves the Fermi level in the static crystal's bands, which is crude at 10²¹ per cm³. Phonon drag and polarons are left out, and whether the crystal can be so doped or so heated isn't calculated.", "The remaining notes are on the crystal's structure and ground state.", "In a wide-gap oxide of Ti, V, Nb, Ta, Mo or W, the gap in r²SCAN is typically 0 to 15% below the measured edge of absorption, by our tests."], "caution": "Some of these results are doubtful; see the notes after them.", "structure": {"cell": {"a": 5.06, "b": 7.05, "c": 8.33, "alpha": 69.66, "beta": 77.45, "gamma": 84.83}, "sites": [["Li", "2i", 0.1409, 0.5024, 0.2667], ["Li", "2i", 0.3094, 0.2393, 0.9046], ["W", "2i", 0.1873, 0.9508, 0.3354], ["W", "2i", 0.3017, 0.7465, 0.822], ["O", "2i", 0.0497, 0.1065, 0.1323], ["O", "2i", 0.0798, 0.7119, 0.3679], ["O", "2i", 0.1789, 0.5216, 0.8201], ["O", "2i", 0.1801, 0.9144, 0.5749], ["O", "2i", 0.353, 0.2523, 0.2999], ["O", "2i", 0.3554, 0.6868, 0.0362], ["O", "2i", 0.4608, 0.0622, 0.766]], "relaxed_in": "r²SCAN", "starting_structure": "a measured one from the Crystallography Open Database"}, "values": {"net_doping_per_cm3": [1e+18, 1e+19, 1e+20, 1e+21], "seebeck_coefficient_microvolt_per_K": {"300 K": [752, 553, 355, 157], "600 K": [807, 608, 410, 212], "900 K": [843, 644, 446, 248]}, "seebeck_coefficient_with_scattering_by_density_of_states_microvolt_per_K": {"300 K": [714, 516, 319, 131], "600 K": [788, 589, 391, 195], "900 K": [829, 631, 432, 236]}, "seebeck_coefficient_by_axis_microvolt_per_K": {"best conducting": {"300 K": [741, 543, 344, 145], "600 K": [790, 591, 393, 193], "900 K": [822, 624, 425, 226]}, "second": {"300 K": [766, 568, 370, 172], "600 K": [840, 641, 443, 249], "900 K": [881, 683, 484, 287]}, "third": {"300 K": [809, 611, 413, 213], "600 K": [839, 640, 441, 238], "900 K": [862, 664, 465, 266]}}, "conductivity_over_relaxation_time_1e18_per_ohm_m_s": {"300 K": [0.0034, 0.034, 0.34, 3.0], "600 K": [0.0022, 0.021, 0.21, 2.0], "900 K": [0.0016, 0.016, 0.16, 1.5]}, "conductivity_over_relaxation_time_by_axis_1e18_per_ohm_m_s": {"best conducting": {"300 K": [0.0076, 0.076, 0.75, 6.4], "600 K": [0.0042, 0.042, 0.42, 3.8], "900 K": [0.0028, 0.028, 0.28, 2.6]}, "second": {"300 K": [0.0018, 0.018, 0.18, 1.7], "600 K": [0.0014, 0.014, 0.13, 1.3], "900 K": [0.0012, 0.012, 0.12, 1.2]}, "third": {"300 K": [0.00093, 0.0093, 0.093, 0.94], "600 K": [0.00085, 0.0085, 0.085, 0.81], "900 K": [0.0007, 0.007, 0.07, 0.67]}}, "fermi_level_below_the_valence_band_top_eV": {"300 K": [-0.17, -0.11, -0.05, 0.01], "600 K": [-0.4, -0.28, -0.16, -0.04], "900 K": [-0.64, -0.46, -0.28, -0.1]}, "conductivity_mass_in_electron_masses": {"300 K": [8.2, 8.2, 8.3, 9.4], "600 K": [13, 13, 13, 14], "900 K": [18, 18, 18, 19]}, "seebeck_mass_in_electron_masses": {"300 K": [7.4, 7.4, 7.3, 6.5], "600 K": [5.7, 5.7, 5.6, 5.3], "900 K": [5.0, 5.0, 5.0, 4.8]}, "highest_power_factor_over_relaxation_time_1e10_W_per_m_K2_s": {"300 K": 7.7, "600 K": 8.8, "900 K": 9.1}, "doping_at_that_power_factor_per_cm3": {"300 K": 7e+20, "600 K": 1e+21, "900 K": 1e+21}, "seebeck_coefficient_at_that_power_factor_microvolt_per_K": {"300 K": 190, "600 K": 212, "900 K": 248}, "gap_of_these_bands_eV": 4.03}, "ground_state": {"method": "r²SCAN", "program": "dft", "energy_above_hull_meV_per_atom": 0, "magnetic_order": "none"}, "notes_on_the_results": {"notes": ["The holes are so heavy that they may hop rather than move in bands, which the calculation assumes.", "The bands have a gap of 4.03 eV, against a gap of 4.06 eV without spin–orbit coupling.", "Within 0.3 eV of their top, the valence bands have maxima at the zone-boundary point k = (0.5, 0.5, 0) (one valley), at the zone-boundary point k = (0, 0.5, 0) (one valley, 0.11 eV lower), at the zone-boundary point k = (0.5, 0.5, 0) (one valley, 0.21 eV lower), at Γ (one valley, 0.27 eV lower) and further off at other points. Here k is in the reciprocal axes of the conventional cell. Valleys with a barrier of under 15 meV between them count as one.", "The highest power factor is sought among the dopings of 10¹⁷ to 10²¹ per cm³ that give the coefficient the carriers' own sign, and leave the Fermi level within 0.5 eV of the gap. At 600 and 900 K it is still rising at one of those limits."]}, "run_times": {"this_property": ["r²SCAN+SOC single point with band energies, 2 runs (22 atoms, 45 k-points): 25 s (bands at 40 k-points) and 31 s (bands at 82 k-points) on 16 vCPUs (AMD EPYC).", "BoltzTraP2, band interpolation and Boltzmann transport (22 atoms, 21 bands, 82 irreducible k-points): 4 s on 4 vCPUs (AMD EPYC).", "BoltzTraP2, band interpolation and search for valleys (22 atoms, 21 bands, 82 irreducible k-points): 2 s on 4 vCPUs (AMD EPYC).", "Together these used 15 vCPU-minutes."]}}